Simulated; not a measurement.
{"property": "adsorption energy", "adsorbate": "CO", "adsorbate_name": "carbon monoxide", "adsorbate_formula": "CO", "surface": "bare TiN(100)", "series": ["Adsorption of light diatomic gases on bare TiN(100), changing the molecule", "Adsorption of CO on the bare (100) faces of cubic nitrides and carbides, changing the compound", "Adsorption of CO on the metals, nitrides and oxides that meet in selective deposition, changing the surface"], "definition": "The energy of the slab with one adsorbate, less those of the relaxed clean slab and the free adsorbate, so that a negative one means binding. It has no zero-point, thermal or spin–orbit term.", "method": "Plane-wave PAW DFT, with a dipole correction and Gaussian smearing of 0.2 eV, extrapolated to none. r²SCAN+rVV10 relaxed the slabs at a cutoff of 570 eV with a shifted 2×2 mesh, and their energies are single points with a Γ-centred 3×3 mesh. rev-vdW-DF2, vdW-DF2 and RPBE each relaxed the lowest structure and its references again, with no search of its own (so a looser form may be lower in it) and with the slab scaled to its own lattice, at 510 eV (570 for vdW-DF2). The free adsorbate is in a box, at Γ with 0.01 eV of smearing. The DFT code's cutoffs are the middle of a smooth edge, and its single points have its search for lower electronic states. The slab's runs have no spin.", "slab": "The slab was cut from the bulk crystal, with 4 atomic layers. The lowest 2 are held at the bulk's places. Its cell has 52 Ti and 52 N, and one adsorbate on one side, which is 0.86 per nm².", "search": "The learned potential PET-MAD with D3 and another learned potential proposed poses from 208 starts and 24 further moves. DFT took a few steps in 10 trials, and went on to relax 3. The search was for the whole molecule, and didn't look for its reactions, whose products may lie much lower. Starts were put in contact, so a barrier may lie between the gas and a structure here.", "known_errors": "Against 5 measured energies of small molecules on RuO₂, IrO₂ and TiN, r²SCAN+rVV10 failed our check. It missed them by 0.47 eV on average (41% of their mean), mostly binding too strongly. The other methods' errors in the energies were 31% in rev-vdW-DF2, 17% in vdW-DF2 and 36% in RPBE. Against the RPA on its own structures, on Cu, Ru, Mo and TiN, r²SCAN+rVV10 bound molecules more strongly by 0.42 eV on average (44%, in 38 cases), and atoms and radicals by 0.45 eV (12%, in 17). rev-vdW-DF2 did so by 21% and 13%. In 70 random cases, two searches that were at least as thorough as this one differed by over 0.05 eV in five (by up to 1.2 eV, or about 50%), and in a sixth only one of them found a minimum with the molecule whole. So a lower structure is missed in a few per cent or more. In 25 cases, 1.3 to 2 times the area moved the energy by 0.02 eV on average (1%), and 0.19 at most. On ten metallic faces two more held layers moved CO's and O's energies by 0.06 eV on average (2%), and by 0.13 at most. ", "doubts": ["Some of these results are doubtful; see the notes after them."], "adsorption_energy_eV": {"r²SCAN+rVV10": -0.94, "rev-vdW-DF2": -0.86, "vdW-DF2": -0.75, "RPBE": -0.51}, "agreement": "The 4 functionals agree on the sign. They span 0.43 eV, or 46% of r²SCAN+rVV10's value.", "log10_of_the_desorption_rate_per_s": {"about": "Only an estimate, which takes the binding energy for the barrier. Its prefactor of 1e15 per second is assumed, and could be off by two or three powers of ten. Each 0.1 eV of error in the energy is about another, and r²SCAN+rVV10 mostly binds too strongly, so the true rate is probably higher, and may lie outside the range. A reaction may come first.", "150 °C": {"r²SCAN+rVV10": 4, "range_over_the_functionals": [4, 9]}, "300 °C": {"r²SCAN+rVV10": 7, "range_over_the_functionals": [7, 11]}}, "in_r²SCAN+rVV10": {"geometry": {"about": "A bond here is a distance within 0.4 Å of the sum of two covalent radii, or 0.3 Å with H.", "binding": "Its C is bonded to 1 Ti of the surface.", "bonds_to_the_surface": {"adsorbate C to surface Ti (which had 5 N among its neighbours)": {"ang": [2.14], "bond_index_ICOBI": [0.57]}}, "height_of_its_lowest_C_over_the_outermost_N_and_Ti_ang": 2.18, "its_most_changed_bonds_free_and_adsorbed_ang": {"C–O": [[1.126, 1.144]]}, "largest_move_in_the_slab_but_for_H_ang": {"Ti": 0.12}, "shortest_distance_to_its_periodic_images_ang": 10.77}, "parts_of_the_energy_eV": {"straining_the_slab": 0.18, "straining_the_adsorbate": 0.02, "joining_the_two_in_those_shapes": -1.14}, "rVV10's_term_within_the_whole_eV": -0.13, "bader_charges_e": {"net_on_the_adsorbate's_atoms": -0.28, "at_its_closest_bonds_before_and_after": {"adsorbate C": [1.21, 0.91], "surface Ti (which had 5 N among its neighbours)": [1.84, 1.82]}}, "dipole_of_the_free_adsorbate_debye": 0.18, "work_function_clean_and_covered_eV": [2.78, 3.07], "d_band_centre_of_the_clean_site_from_the_fermi_level_eV": {"Ti": 0.83}, "vibrations": {"about": "Harmonic and unscaled. The slab is fixed but for atoms bonded to the adsorbate (unless 6.5 or more times as heavy as their partner), so some modes are partly the slab's. The zero-point change is with all of it fixed. The adsorbed list has only modes with over 12% of their kinetic energy on the adsorbate. Modes against the surface are rough, and those under 100 cm⁻¹ aren't listed.", "free_per_cm": [2196], "adsorbed_per_cm": [2012, 389, 389, 357, 232, 232, 199], "change_of_zero_point_energy_on_adsorption_eV": 0.06}, "structure": {"about": "In Å, from the slab's nearest atom, with z along the outward normal.", "cell_ang": [[10.77, 0.0, 0.0], [0.0, 10.77, 0.0], [0.0, 0.0, 23.0]], "adsorbate": ["C 0.00 -0.02 2.14", "O 0.00 -0.04 3.28"], "nearest_atoms_of_the_slab": ["Ti 0.00 0.00 0.00", "N 0.42 -2.10 0.02", "N -2.10 -0.42 0.02", "N 2.10 0.42 0.02", "N -0.42 2.10 0.02", "Ti -1.66 -2.49 -0.12", "Ti 2.49 -1.66 -0.12", "Ti -2.49 1.66 -0.12", "Ti 1.66 2.49 -0.12", "N 0.00 0.00 -2.14"]}}, "as_the_other_functionals_relaxed_it": {"rev-vdW-DF2": {"lattice_longer_by_percent": 0.1, "bond_from_its_C_to_Ti_ang": 2.14}, "vdW-DF2": {"lattice_longer_by_percent": 2.5, "bond_from_its_C_to_Ti_ang": 2.19}, "RPBE": {"lattice_longer_by_percent": 1.2, "bond_from_its_C_to_Ti_ang": 2.16}}, "orbital_levels_from_the_vacuum_eV": {"about": "An empty level within 1.2 eV of the vacuum is left out.", "r²SCAN+rVV10": {"free_adsorbate": {"highest_filled": -9.43, "lowest_empty": -1.61}}}, "notes_on_the_results": {"doubts": ["In r²SCAN+rVV10, the DFT code gave the warning density_in_vacuum for the slab with the adsorbate.", "In rev-vdW-DF2, the DFT code gave the warning density_in_vacuum for the slab with the adsorbate.", "In RPBE, the DFT code gave the warning density_in_vacuum for the slab with the adsorbate."]}, "runs_below": "They are those on the slab with its adsorbate, and any that ran out of memory. The references' had like inputs, and are left out with their warnings. The first steps were stopped after six on purpose, which the DFT code can call a failure.", "run_times": ["relaxations with a learned potential, and not DFT (106 atoms): 20 s on one shared H100.", "search for poses with the learned potential PET-MAD-S 1.6.0 and D3 (106 atoms): 821 s on 16 vCPUs (AMD EPYC).", "r²SCAN+rVV10 first steps from several poses in the DFT code, 3 runs (106 atoms): 515 to 901 s each on 8 vCPUs (AMD EPYC).", "r²SCAN+rVV10 relaxation, 2 runs (106 atoms): 345 to 430 s each on 8 vCPUs (AMD EPYC).", "r²SCAN+rVV10 forces at displaced structures, for vibrations, in the DFT code (106 atoms): 1,404 s on 8 vCPUs (AMD EPYC).", "run in the DFT code that needed more memory: 653 s on 8 vCPUs (AMD EPYC).", "r²SCAN+rVV10 single point (106 atoms): 474 s on 16 vCPUs (AMD EPYC).", "rev-vdW-DF2 relaxation (106 atoms): 109 s on 8 vCPUs (AMD EPYC).", "rev-vdW-DF2 single point (106 atoms): 143 s on 8 vCPUs (AMD EPYC).", "vdW-DF2 relaxation (106 atoms): 180 s on 8 vCPUs (AMD EPYC).", "vdW-DF2 single point (106 atoms): 188 s on 8 vCPUs (AMD EPYC).", "RPBE relaxation (106 atoms): 144 s on 8 vCPUs (AMD EPYC).", "RPBE single point (106 atoms): 149 s on 8 vCPUs (AMD EPYC)."]}